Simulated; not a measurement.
{"formula": "Sr2CuAu4Ga3", "space_group": "P-4m2", "property": "optical response and colour of a metal", "method": {"name": "r²SCAN", "program": "dft", "known_error": "In our tests on 21 metals, its reflectance near 633 nm missed the measured one by 4 percentage points in the median, but by 19 to 28 in copper, TiN and AuAl₂, and in an earlier test by 38 in VN."}, "notes": ["The spectrum is that of independent particles, without local fields or spin–orbit coupling. The free electrons' damping isn't calculated, but taken as 0.1 eV. The transitions between bands are smeared by 0.1 eV, and their lifetimes, which would smooth peaks and dips, are left out.", "A reflectance is a flat surface's at normal incidence, and the colour is that of its mirror reflection in daylight. They and ε are means over polarisations. The film is free-standing and has that mean ε, and the sunlight is AM1.5G. The sphere is far smaller than the wavelength, and a value for a range is a mean over photon energy.", "r²SCAN puts the filled d bands of Au too high, so any transitions from them begin too low, in a true metal by some tenths of an eV.", "The lowest plasmon is taken as the first energy at which ε₁ rises through zero with an ε₂ under 2, or under 5 if that zero is sharp. The strongest peak of energy loss can lie far higher. Over 8 eV ε₁ often grazes zero, so the plasmon can be many eV wide, and another zero could have counted. Its energy hasn't been tested against measurement."], "structure": {"cell": {"a": 4.513, "c": 10.347}, "sites": [["Sr", "2g", 0, 0.5, 0.2448], ["Cu", "1a", 0, 0, 0], ["Au", "1c", 0.5, 0.5, 0.5], ["Au", "1d", 0, 0, 0.5], ["Au", "2g", 0, 0.5, 0.8744], ["Ga", "1b", 0.5, 0.5, 0], ["Ga", "2g", 0, 0.5, 0.6269]], "relaxed_in": "r²SCAN", "starting_structure": "a calculated one from the Alexandria database"}, "values": {"unscreened_plasma_energy_of_free_electrons_eV": 5.16, "least_unscreened_plasma_energy_over_polarisations_eV": 4.32, "polarisation_of_plasmon_and_onset": "across c", "lowest_plasmon_eV": 10.61, "interband_onset_eV": null, "reflectance_percent": {"450 nm": 63, "550 nm": 68, "633 nm": 69, "650 nm": 69}, "permittivity_at_633_nm": {"ε1": -12, "ε2": 16}, "interband_ε2": {"0.5 eV": 60, "0.75 eV": 34, "1 eV": 31, "1.25 eV": 26, "1.5 eV": 25, "2 eV": 15, "3 eV": 6.1, "5 eV": 5.8}, "plasmonic_quality_−ε1/ε2_at_633_nm": 0.76, "colour_CIELAB": {"L*": 86, "a*": -1, "b*": 4, "C*": 4}, "sunlight_absorbed_by_an_opaque_piece_percent": 31, "daylight_through_a_10_nm_film_percent": 28, "width_of_hyperbolic_range_eV": 0.0, "absorption_of_a_small_sphere_in_water_um2_per_um3": {"400 to 700 nm": 24, "700 to 1350 nm": 4.7}, "mean_interband_ε2_from_800_to_2500_nm": 32}, "ground_state": {"method": "r²SCAN", "program": "dft", "energy_above_hull_meV_per_atom": 30, "magnetic_order": "none"}, "notes_on_the_results": {"notes": ["The free electrons' plasma energy is 5.16 eV (5.5 across c and 4.3 along c). The plasmon is given for light polarised across c, where the crystal conducts best. That polarisation's ε₁ first rises through zero at 4.36 eV, but with an ε₂ of 3.4 that is too damped to count as a plasmon. With such a loss a zero counts only if its width is under a fifth of its energy, and this one's width is 1.36 eV. The lowest zero that is sharp, or has little loss, is the plasmon at 10.61 eV.", "Up to 8 eV, the mean ε₂ of the transitions between bands has a local peak of 5.8 at 5.1 eV. For light polarised across c, the ε₂ of the transitions between bands is already over 1 at 0.3 eV, the lowest energy that is looked at, so no onset is given. A clear window, in which it stays under 1 just above the plasmon, is looked for only where the plasmon lies under 5 eV.", "At 633 nm, by axis, ε is −10 + 18i across c and −17 + 14i along c. Depending on the polarisation, it reflects 65% across c and 76% along c, a contrast of 11 points.", "Between 0.5 and 5 eV, a small sphere of it in water absorbs with its most prominent peak at 3.85 eV, where its cross-section for each volume is 92 μm² per μm³ and ε is −2.7 + 3.9i for the polarisation that absorbs most. The sphere's plasmon needs ε₁ near −3.5 and a small ε₂.", "From 3.96 eV to 4.35 eV, ε₁ is negative for one polarisation and positive for another, and that is the widest of several such stretches. But to count as hyperbolic it has to be larger in size than ε₂ in both, and no such range is 0.05 eV wide. Within that stretch it comes nearest at 4.20 eV, where ε is −0.89 + 3.2i across c and 1.0 + 3.6i along c."]}, "run_times": {"this_property": ["r²SCAN single point with independent-particle optics (10 atoms, 294 k-points, 147-point k-mesh for the optics, 152 bands, k·p interpolation between the k-points): 1.9 min on 4 vCPUs (AMD EPYC)."]}}